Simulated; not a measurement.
{"material": "amorphous SiO₂/largely crystalline HfO₂ with an oxide layer of 75% Pb and 25% Sc", "family": "dipole layers between amorphous silica and largely crystalline hafnia", "design": {"dopant": "Sc", "codopant": "Pb", "share": 75}, "added_cations_1e14_per_cm2": {"Pb": 5.44, "Sc": 1.81}, "method": "Learned potentials made this structure. NEP89 quenched the two films, and PET-MAD relaxed them, and then, with every mass set to 25 u, melted the middle of the stack at 5000 K, held it at 3200 K for 4.5 ps, cooled it to 1400 K in 9 ps and then to 100 K, and relaxed it. r²SCAN at 500 eV (PAW, Γ point, dipole correction) then relaxed it for up to 12 steps, towards 0.12 eV/Å. Atoms tagged 0 stayed where the potentials put them, and those tagged 2 moved as one body. The undoped stacks' and crystalline oxides' values were calculated beforehand in the DFT code, with the same PAW files. A threshold shift is the vacuum step of a blank, which is the same stack with a layer of HfO₂, less this stack's.", "check_against_measurements": "This method missed its check: for six elements, differences between mean shifts were 0.32 V off, where 0.25 was allowed and predicting no change gives 0.44. That supports a large change's direction, and not its size. The other quantities are unchecked. No measured shift was compared for Pb. Measured with Sc alone, in other stacks: −0.05 V for a whole film of its oxide, with fixed charge taken out (Adachi et al., ECS Transactions 11(4), 157, 2007).", "limits": "There is no silicon channel, gate metal or fixed charge, and the layer was put at the interface by hand. The potentials have no explicit long-range electrostatics. PET-MAD's energies favour large dipoles more than r²SCAN's do, so it probably exaggerates differences between layers. The slab's free faces can set its gap. The melt's height is fixed by an assumed volume for each oxide, which the added thickness mostly repeats.", "note": "This is one small glass. Its step scatters from glass to glass by 0.6 to 1.2 V, depending on the layer, so only the mean of many is a prediction. A state's shares are as the DFT code divides it among the atoms, and another division would give other shares.", "zero_of_the_shifts": "The blank only adds HfO₂ to HfO₂, which should shift nothing, yet its vacuum step lies 0.26 ± 0.05 V from that of the stack with no layer, for an unknown cause. So the zero of these shifts is unsure by about that much, and those from the blank were mostly more negative than the measured ones.", "threshold_shift_of_all_cells_V": {"mean": -0.781, "standard_error": 0.069, "cells": 127, "mean_from_the_stack_with_no_layer": -0.507}, "r2SCAN": {"vacuum_step_hafnia_less_silica_eV": -0.287, "slab_gap_eV": 3.29, "highest_filled_state_shares": {"O": 0.95, "Si": 0.0, "Hf": 0.04, "Pb": 0.0, "Sc": 0.0}, "lowest_empty_state_shares": {"O": 0.38, "Si": 0.03, "Hf": 0.0, "Pb": 0.59, "Sc": 0.01}, "threshold_shift_V": -1.373, "largest_force_left_eV_per_angstrom": 0.09, "dopants": {"Pb": {"effective_coordination_number": 3.53, "oxygen_bond_angstrom": 2.347, "share_of_its_oxygens_on_Si": 0.35, "share_of_its_oxygens_on_Hf": 0.71}, "Sc": {"effective_coordination_number": 4.62, "oxygen_bond_angstrom": 2.064, "share_of_its_oxygens_on_Si": 0.2, "share_of_its_oxygens_on_Hf": 0.8}}, "Si_O_Si_bridges": 43, "oxygens_on_one_Si": 10, "O_O_bonds": 0}, "structure_from_the_learned_potentials": {"cell_angstrom": [10.5, 10.5, 29.0], "elements": "O O O O O O Si O O O O Si O Si O O O O O O Si Si O O O Si O O Si Si O O Si O O O Si Si O O O Si O Si O Si O O O O O Si Si Si O O Si Si O Si O Si O Si O O O Si O O O Si O Hf Hf O O Hf O Hf Hf O O Hf O O Hf O O O O O Hf Hf Hf O O O O O O Hf O Hf O O O Hf O Hf O Hf Hf Hf O O Hf O O O O O O Hf O O O O O O O O Hf O O O Hf Hf O O Hf Hf O O O O Pb Pb Pb O Pb Sc O O O O Sc Pb O Pb O", "tags": "01110010100100101010101110010100001011001011010001100111001001001101110112221122112222222111111122212222122211122111112121111222112112212122211111111111111111111", "positions_angstrom": [[5.513, 0.102, 5.388], [9.749, 0.704, 9.738], [1.104, 4.453, 10.774], [6.314, 6.924, 10.104], [1.048, 9.253, 6.152], [4.401, 6.578, 8.277], [4.323, 3.403, 9.5], [0.268, 1.223, 5.347], [5.885, 9.707, 12.413], [9.171, 1.807, 7.333], [7.974, 6.078, 5.219], [3.137, 1.83, 11.417], [6.774, 4.021, 6.198], [9.333, 6.546, 7.961], [8.259, 0.194, 11.834], [2.059, 8.61, 8.466], [9.617, 8.764, 10.714], [5.366, 3.629, 8.279], [9.345, 6.444, 9.594], [2.837, 3.448, 8.839], [5.221, 7.628, 9.205], [8.251, 4.642, 5.998], [4.567, 4.484, 10.752], [0.287, 6.653, 11.874], [3.337, 3.003, 12.539], [6.03, 10.327, 8.402], [4.247, 4.987, 6.234], [6.438, 0.195, 9.922], [10.263, 1.562, 8.486], [2.55, 8.208, 9.96], [8.074, 7.434, 7.406], [4.642, 2.486, 5.98], [9.298, 1.867, 5.713], [9.106, 3.44, 5.276], [0.306, 0.127, 12.181], [2.879, 0.58, 5.887], [6.649, 0.365, 11.557], [1.59, 5.87, 11.33], [4.71, 0.629, 7.862], [7.489, 8.835, 5.292], [1.864, 9.539, 14.042], [4.408, 0.924, 6.272], [2.162, 6.644, 10.049], [1.755, 9.945, 12.512], [7.22, 0.104, 7.349], [8.56, 4.477, 16.343], [5.75, 8.758, 8.165], [9.016, 5.047, 7.387], [2.831, 7.26, 6.331], [3.046, 0.452, 12.222], [1.904, 8.894, 11.269], [1.318, 0.357, 6.268], [1.547, 7.996, 7.058], [1.478, 3.3, 9.739], [7.27, 4.569, 15.43], [1.727, 1.985, 10.655], [7.268, 7.373, 5.973], [4.265, 6.544, 6.655], [8.219, 6.761, 11.979], [5.257, 3.793, 6.666], [1.049, 0.831, 7.805], [3.98, 4.508, 12.355], [5.643, 7.14, 6.012], [7.098, 10.354, 5.737], [4.3, 1.977, 10.291], [4.137, 8.401, 10.145], [0.276, 7.023, 7.341], [9.633, 10.345, 11.097], [5.038, 4.857, 13.477], [0.162, 3.071, 8.883], [8.124, 0.929, 5.075], [9.471, 7.206, 11.072], [3.609, 2.983, 18.391], [0.515, 1.828, 23.494], [0.515, 7.083, 23.492], [5.768, 2.981, 23.916], [5.897, 4.769, 20.177], [4.079, 4.712, 19.34], [9.269, 8.233, 23.917], [9.266, 9.668, 22.388], [9.392, 8.506, 18.486], [9.222, 7.043, 19.936], [2.26, 8.231, 23.918], [7.515, 7.084, 23.497], [7.515, 0.579, 21.908], [4.014, 0.579, 21.906], [2.265, 4.417, 22.396], [5.766, 8.232, 23.925], [9.266, 5.79, 23.866], [5.776, 9.514, 20.285], [0.792, 7.301, 18.592], [8.611, 1.843, 19.679], [9.557, 3.188, 18.721], [6.384, 8.725, 16.787], [7.34, 0.36, 19.672], [9.314, 4.561, 20.25], [7.519, 3.305, 22.101], [4.015, 5.83, 21.91], [0.518, 5.822, 21.913], [2.792, 0.717, 16.69], [0.517, 3.296, 22.103], [4.015, 7.081, 23.497], [5.762, 0.541, 23.862], [2.264, 9.666, 22.387], [5.712, 0.055, 16.228], [0.515, 8.546, 22.094], [2.268, 5.789, 23.867], [5.767, 4.422, 22.391], [9.284, 9.795, 20.167], [4.636, 1.477, 17.29], [0.728, 2.13, 18.815], [5.765, 9.669, 22.393], [9.269, 4.419, 22.394], [7.586, 5.906, 19.579], [10.124, 10.405, 15.352], [3.623, 6.82, 19.194], [4.003, 8.712, 19.781], [4.493, 8.855, 17.853], [2.263, 2.978, 23.924], [6.186, 1.738, 12.251], [4.016, 3.304, 22.106], [7.889, 9.927, 17.835], [9.713, 7.838, 16.576], [1.401, 9.893, 16.172], [8.176, 4.839, 17.941], [9.264, 0.538, 23.861], [4.016, 8.552, 22.108], [0.515, 0.572, 21.909], [5.97, 1.387, 18.737], [7.223, 7.47, 18.344], [7.514, 5.831, 21.913], [2.214, 4.73, 20.263], [3.729, 6.992, 17.073], [9.266, 2.98, 23.921], [5.763, 5.79, 23.865], [7.38, 8.726, 15.007], [7.516, 1.835, 23.49], [0.511, 5.83, 19.87], [7.514, 8.553, 22.106], [2.264, 0.536, 23.859], [4.014, 1.831, 23.492], [0.669, 6.362, 16.759], [2.343, 9.706, 20.196], [0.437, 4.781, 18.123], [5.247, 7.226, 15.811], [9.106, 2.93, 16.698], [8.213, 0.938, 15.738], [1.86, 3.083, 16.903], [4.91, 0.94, 13.96], [9.805, 5.284, 15.715], [6.179, 7.679, 13.238], [0.606, 0.376, 19.74], [2.464, 5.524, 16.374], [4.921, 2.797, 15.859], [4.82, 5.265, 17.524], [2.048, 8.017, 16.361], [5.363, 4.715, 15.556], [7.234, 5.101, 10.7], [2.768, 5.612, 12.408], [9.486, 8.372, 14.418], [0.395, 9.9, 17.994]]}, "structure_after_r2SCAN": {"cell_angstrom": [10.5, 10.5, 29.0], "elements": "O O O O O O Si O O O O Si O Si O O O O O O Si Si O O O Si O O Si Si O O Si O O O Si Si O O O Si O Si O Si O O O O O Si Si Si O O Si Si O Si O Si O Si O O O Si O O O Si O Hf Hf O O Hf O Hf Hf O O Hf O O Hf O O O O O Hf Hf Hf O O O O O O Hf O Hf O O O Hf O Hf O Hf Hf Hf O O Hf O O O O O O Hf O O O O O O O O Hf O O O Hf Hf O O Hf Hf O O O O Pb Pb Pb O Pb Sc O O O O Sc Pb O Pb O", "tags": "01110010100100101010101110010100001011001011010001100111001001001101110112221122112222222111111122212222122211122111112121111222112112212122211111111111111111111", "positions_angstrom": [[5.513, 0.102, 5.388], [9.775, 0.656, 9.711], [1.141, 4.413, 10.799], [6.389, 6.857, 10.03], [1.048, 9.253, 6.152], [4.401, 6.578, 8.277], [4.322, 3.402, 9.483], [0.268, 1.223, 5.347], [6.039, 9.602, 12.346], [9.171, 1.807, 7.333], [7.974, 6.078, 5.219], [3.182, 1.806, 11.38], [6.774, 4.021, 6.198], [9.333, 6.546, 7.961], [8.315, 0.32, 11.82], [2.059, 8.61, 8.466], [9.541, 8.746, 10.77], [5.366, 3.629, 8.279], [9.38, 6.439, 9.576], [2.837, 3.448, 8.839], [5.267, 7.599, 9.2], [8.251, 4.642, 5.998], [4.556, 4.494, 10.708], [0.344, 6.643, 11.819], [3.344, 2.987, 12.491], [6.03, 10.327, 8.402], [4.247, 4.987, 6.234], [6.475, 0.206, 9.904], [10.263, 1.562, 8.486], [2.597, 8.147, 9.92], [8.074, 7.434, 7.406], [4.642, 2.486, 5.98], [9.298, 1.867, 5.713], [9.106, 3.44, 5.276], [0.361, 0.087, 12.154], [2.879, 0.58, 5.887], [6.686, 0.345, 11.541], [1.641, 5.841, 11.308], [4.71, 0.629, 7.862], [7.489, 8.835, 5.292], [2.046, 9.406, 13.895], [4.408, 0.924, 6.272], [2.218, 6.578, 10.005], [1.825, 9.893, 12.408], [7.22, 0.104, 7.349], [8.882, 4.188, 15.976], [5.75, 8.758, 8.165], [9.016, 5.047, 7.387], [2.831, 7.26, 6.331], [3.102, 0.395, 12.109], [1.889, 8.851, 11.172], [1.318, 0.357, 6.268], [1.547, 7.996, 7.058], [1.49, 3.272, 9.747], [7.578, 4.304, 15.076], [1.758, 1.944, 10.627], [7.268, 7.373, 5.973], [4.265, 6.544, 6.655], [8.277, 6.637, 11.961], [5.257, 3.793, 6.666], [1.049, 0.831, 7.805], [4.009, 4.477, 12.31], [5.643, 7.14, 6.012], [7.098, 10.354, 5.737], [4.338, 1.976, 10.255], [4.176, 8.345, 10.154], [0.276, 7.023, 7.341], [9.656, 10.334, 11.093], [5.168, 4.775, 13.338], [0.161, 3.062, 8.903], [8.124, 0.929, 5.075], [9.492, 7.163, 11.057], [4.025, 2.728, 18.149], [0.912, 1.463, 23.166], [0.912, 6.718, 23.164], [6.165, 2.616, 23.587], [6.29, 4.418, 19.861], [4.46, 4.489, 19.084], [9.666, 7.867, 23.588], [9.663, 9.303, 22.06], [9.758, 8.156, 18.25], [9.601, 6.646, 19.625], [2.657, 7.865, 23.59], [7.912, 6.719, 23.169], [7.912, 0.214, 21.579], [4.411, 0.213, 21.577], [2.662, 4.052, 22.067], [6.162, 7.867, 23.596], [9.662, 5.425, 23.537], [6.188, 9.226, 19.962], [1.17, 6.922, 18.273], [9.295, 1.355, 19.351], [9.927, 2.832, 18.285], [6.769, 8.509, 16.584], [7.779, 0.055, 19.409], [9.702, 4.144, 19.884], [7.916, 2.94, 21.772], [4.412, 5.465, 21.582], [0.915, 5.456, 21.584], [3.202, 0.401, 16.514], [0.914, 2.93, 21.775], [4.412, 6.716, 23.168], [6.159, 0.176, 23.534], [2.661, 9.301, 22.059], [6.22, -0.087, 15.997], [0.912, 8.18, 21.766], [2.665, 5.423, 23.538], [6.164, 4.056, 22.063], [9.668, 9.391, 19.919], [5.049, 1.213, 17.156], [1.143, 1.842, 18.341], [6.162, 9.304, 22.064], [9.666, 4.054, 22.066], [7.96, 5.544, 19.256], [10.357, 10.203, 15.246], [4.007, 6.596, 18.916], [4.375, 8.487, 19.489], [4.862, 8.668, 17.556], [2.66, 2.612, 23.595], [6.126, 1.661, 12.268], [4.412, 2.939, 21.778], [8.235, 9.531, 17.677], [10.054, 7.524, 16.314], [1.698, 9.673, 16.011], [8.549, 4.501, 17.585], [9.661, 0.173, 23.532], [4.413, 8.187, 21.779], [0.912, 0.206, 21.58], [6.463, 1.199, 18.53], [7.547, 7.085, 18.055], [7.911, 5.466, 21.584], [2.593, 4.401, 19.933], [4.061, 6.785, 16.797], [9.662, 2.615, 23.592], [6.16, 5.425, 23.537], [7.672, 8.483, 14.769], [7.912, 1.47, 23.162], [0.872, 5.44, 19.533], [7.911, 8.187, 21.778], [2.661, 0.171, 23.531], [4.411, 1.466, 23.163], [1.026, 6.052, 16.422], [2.697, 9.423, 19.884], [0.805, 4.428, 17.744], [5.586, 7.014, 15.57], [9.373, 2.608, 16.275], [8.498, 0.84, 14.978], [2.33, 2.807, 16.577], [4.944, 0.652, 13.956], [10.141, 4.994, 15.37], [6.263, 7.535, 13.173], [0.872, 0.167, 19.446], [2.85, 5.314, 16.01], [5.238, 2.514, 15.66], [5.136, 5.023, 17.246], [2.378, 7.803, 16.095], [5.659, 4.44, 15.346], [7.217, 5.01, 10.757], [2.815, 5.602, 12.4], [9.781, 8.174, 14.234], [0.744, 9.554, 17.794]]}, "run_times": ["melt and quench of 2 cells with the learned potential PET-MAD, 64 runs (161 atoms): 2,574 to 8,389 s each on 4 vCPUs (AMD EPYC, Intel Xeon).", "r²SCAN relaxation, 128 runs (161 atoms): 114 to 1,259 s each on 16 vCPUs (AMD EPYC, Intel Xeon).", "HSE06 single point, 4 runs (161 atoms): 429 to 962 s each on 16 vCPUs (AMD EPYC, Intel Xeon)."]}